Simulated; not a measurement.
{"formula": "Nd3Te4", "space_group": "I-43d", "property": "the band gap in LAK, TASK, mTASK or HLE17, semilocal stand-ins for a hybrid", "method": {"name": "a meta-GGA made for gaps, starting from the crystal as relaxed in r²SCAN+rVV10", "program": "VASP 6.6.1", "settings": {"functional": "mTASK"}, "run_in": "mTASK", "in_general": "Each meta-GGA is self-consistent on the ground state's structure and magnetic order, without spin–orbit coupling. Against measured gaps, our mean signed errors for s–p semiconductors and for insulators over 4.5 eV were: TASK +0.1 and −0.5 eV, mTASK +0.4 and +0.5, LAK −0.2 and −2.4, HLE17 −0.3 and −1.7, and r²SCAN −0.6 and −2.5. All were low for oxides with empty d shells, and TASK averaged −0.7 in oxides and fluorides. VASP gives the levels, and our own scripts find the band edges. Any check in GPAW calls Libxc through a wrapper of our own for LAK and HLE17, and makes some of its PAW files afresh.", "caveats": ["Our PAW files hold the 4f electrons of Nd in the core, as those of a trivalent ion, so its 4f moments and levels are left out unless a method treats that shell by name."]}, "values": {"band_gap_in_mTASK_in_eV": 0, "excess_of_the_least_direct_gap_over_the_band_gap_in_mTASK_in_eV": null}, "structure": {"cell": {"a": 9.501}, "sites": [["Nd", "12a", 0.375, 0, 0.25], ["Te", "16c", 0.0743, 0.0743, 0.0743]], "relaxed_in": "r²SCAN+rVV10", "starting_structure": "a measured one from the Crystallography Open Database"}, "notes_on_the_results": {"notes": ["Band gap in mTASK, by VASP, on the structure that r²SCAN+rVV10 gave: none, so it is a metal.", "Band gap in r²SCAN+rVV10 itself, by our DFT code in the ground state: none, so it is a metal."]}, "run_times": {"this_calculation": ["VASP, mTASK ground state and band-edge search (14 atoms, 4×4×4 k-mesh): 4.6 min on 16 vCPUs (Intel Xeon)."]}}